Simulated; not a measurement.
{"formula": "Ba2BiTeO6", "space_group": "Fm-3m", "property": "electric field gradients and quadrupole couplings", "method": {"name": "r²SCAN", "program": "dft", "known_error": "In our tests on 74 crystals, 83 quadrupole couplings of various elements lay typically 10% from the measured ones, and within 25% four times in five, though small ones can be far off."}, "notes": ["The gradients are for atoms at rest. Vzz is the tensor's principal value of largest size. A coupling is the size of eQVzz/h, for the isotope's tabulated quadrupole moment Q (Stone, IAEA, INDC(NDS)-0833, 2021).", "Spin–orbit coupling is left out, which can move the gradients at and beside Bi and Te. In our tests it moved some heavy elements' by next to nothing, and Bi's in Bi₂Se₃ by over half."], "values": {"sites": {"Ba": {"Vzz_1e21_V_per_m2": 0.0}, "Bi": {"Vzz_1e21_V_per_m2": 0.0}, "Te": {"Vzz_1e21_V_per_m2": 0.0}, "O": {"Vzz_1e21_V_per_m2": 10.0, "asymmetry": 0.0, "Vzz_axis": "along ⟨100⟩ (towards a neighbouring Te)", "isotope": "17O", "quadrupole_coupling_size_MHz": 6.22, "highest_NQR_line_MHz": 1.86}}}, "structure": {"cell": {"a": 8.678}, "sites": [["Ba", "8c", 0.25, 0.25, 0.25], ["Bi", "4a", 0, 0, 0], ["Te", "4b", 0.5, 0.5, 0.5], ["O", "24e", 0.2651, 0, 0]], "relaxed_in": "r²SCAN", "starting_structure": "a calculated one from the Alexandria database"}, "ground_state": {"method": "r²SCAN", "program": "dft", "energy_above_hull_meV_per_atom": 109, "magnetic_order": "none"}, "notes_on_the_results": {"notes": ["Among the atoms of O, Vzz lies along 3 different directions.", "By Löwdin's projections, O's p orbital along the axis of Vzz holds 1.48 electrons, and the two across it 1.78 each on average. These counts move charge from anions to cations, so they compare only between sites with like neighbours, and to about 0.03 electron. In our tests such counts followed large changes of a gradient, but not always those of about 10%."]}, "run_times": {"this_property": ["r²SCAN single point with electric field gradients (10 atoms, 14×14×14 k-mesh): 7 s on 16 vCPUs (Intel Xeon).", "r²SCAN single point with electric field gradients (10 atoms, 11×11×11 k-mesh): 7 s on 4 vCPUs (AMD EPYC).", "r²SCAN single point (10 atoms, 8×8×8 k-mesh): 5 s on 4 vCPUs (AMD EPYC).", "Together these used 2.7 vCPU-minutes."]}}